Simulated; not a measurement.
{"formula": "TiCoIrSn", "space_group": "F-43m", "property": "Bader charges", "method": {"name": "r²SCAN, with Bader's analysis of the density", "program": "our DFT code", "known_error": "In our tests on over 100 crystals, our DFT code's and VASP's mean charges of an element differed by 0.01 e in the median, and by about 0.3 e at most, in perchlorates, where our DFT code's match a calculation with all the electrons."}, "notes": ["A Bader charge is not an oxidation state: in a salt it's usually smaller, and in an alloy it also counts how the atoms share the space.", "Our own script averages the atoms' charges, and gives any maximum of the density on a bond between two like atoms of a non-metal or metalloid to those atoms.", "The values leave out spin–orbit coupling.", "The remaining notes are on the crystal's structure and ground state.", "r²SCAN puts the magnetic metals Cr, Fe and Co too low in energy beside many of their compounds, so one that has been made can seem unstable, most of all where that element is among its competing phases.", "r²SCAN can choose the wrong magnetic order, or give one to a crystal that really has none."], "caution": "The crystal's structure or ground state is in some doubt; see the notes after the results.", "structure": {"cell": {"a": 6.241}, "sites": [["Ti", "4a", 0, 0, 0], ["Co", "4c", 0.25, 0.25, 0.25], ["Ir", "4d", 0.75, 0.75, 0.75], ["Sn", "4b", 0.5, 0.5, 0.5]], "relaxed_in": "r²SCAN", "starting_structure": "a calculated one from the Open Quantum Materials Database"}, "values": {"mean_charges_e": {"Ti": 1.47, "Co": -0.13, "Ir": -1.77, "Sn": 0.43}, "mean_basin_volumes_Å3": {"Ti": 9.6, "Co": 13.1, "Ir": 22.1, "Sn": 16.1}}, "ground_state": {"method": "r²SCAN", "program": "our DFT code", "energy_above_hull_meV_per_atom": 1, "magnetic_order": "ferromagnetic"}, "notes_on_the_results": {"notes": ["The remaining notes are on the crystal's structure and ground state.", "Calculated moments can open a gap as narrow as this crystal's in one that is really a metal, as r²SCAN's do in TaSe₂, though a real gap may also be wider."]}, "run_times": {"this_property": ["Our DFT code, r²SCAN single point with Bader charges (4 atoms, 9×9×9 k-mesh, spin-polarised): 39 s on 4 vCPUs (Intel Xeon)."]}}